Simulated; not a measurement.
{"formula": "Na3EuBr6", "space_group": "R3", "property": "refractive index and optical absorption", "method": {"name": "r²SCAN+rVV10 by independent particles, moved to HSE06's gap, without excitons, local fields, phonons or spin–orbit coupling", "program": "dft", "known_error": "We have no test on magnets, and in our tests on 54 other crystals with direct gaps over 1.2 eV, it missed the refractive index measured below the gap by 3% on average."}, "notes": ["Spin–orbit coupling, which is left out, splits a partly filled f shell, and may change the gap and this spectrum markedly.", "The onsets share the error of HSE06's gap. We have no test on trivalent europium, whose empty 4f level may set the gap, and in our tests on three chalcogenides of divalent europium, whose gaps start from 4f levels, HSE06 was 1 to 1.5 eV narrower than the measured gap.", "Coordinates of k are in the reciprocal axes of the conventional cell.", "The remaining notes are on the crystal's structure and ground state.", "r²SCAN puts Eu's filled 4f levels too high, which narrows the gap of a compound of divalent Eu or closes it, and its volume can be 5% too small. It also binds trivalent Eu too weakly, by about 0.6 eV for each Eu atom beyond its usual error, in our test against measurement.", "Beside the open 4f shell of trivalent Ce, Eu or Yb, the gap in r²SCAN+rVV10 usually opens at the 4f levels, and was 4 to 8 times too narrow in our tests on five oxides.", "r²SCAN+rVV10 can choose the wrong magnetic order, or give one to a crystal that really has none."], "caution": "Some of these results are doubtful; see the notes after them.", "structure": {"cell": {"a": 7.282, "c": 19.964}, "sites": [["Na", "3a", 0, 0, 0], ["Na", "3a", 0, 0, 0.1934], ["Na", "3a", 0, 0, 0.494], ["Eu", "3a", 0, 0, 0.687], ["Br", "9b", 0.002, 0.6947, 0.5959], ["Br", "9b", 0.0275, 0.3449, 0.7627]], "relaxed_in": "r²SCAN+rVV10", "starting_structure": "a guess, made by putting other elements into another crystal's structure, and relaxing or resizing it with learned potentials"}, "values": {"refractive_index_at_long_wavelengths": 1.9, "electronic_permittivity": 3.61, "refractive_index_at_589_nm": 1.58, "refractive_index_at_589_nm_by_polarisation": {"across c": 1.67, "along c": 1.4}, "birefringence_at_long_wavelengths": 0.041, "birefringence_at_589_nm": 0.468, "abbe_number": null, "onset_of_direct_absorption_at_1_per_μm_eV": 1.56, "onset_above_band_gap_eV": 0.08, "onset_of_direct_absorption_at_10_per_μm_eV": 1.63, "direct_absorption_at_589_nm_per_μm": 9.0, "efficiency_of_an_ideal_solar_cell_0.5_μm_thick_by_direct_absorption_percent": 29.1}, "ground_state": {"method": "r²SCAN+rVV10", "program": "dft", "energy_above_hull_meV_per_atom": 49, "magnetic_order": "ferromagnetic", "kind_of_order_is_decided_in_this_method": false}, "notes_on_the_results": {"notes": ["Every transition is moved up by 1.29 eV, which makes the least direct gap 1.56 eV, as in HSE06. The band gap in HSE06 is 1.48 eV, and without phonons nothing is absorbed between the two.", "The transition across r²SCAN+rVV10's least direct gap, at a point near k = (0.17, 0.11, 0.26), is weak: its Kane energy 2|p|²/m is 0.03 eV, as a mean over polarisations (0.01 across c and 0.08 along c). No transition at that point up to 3.0 eV higher has a mean Kane energy of 1 eV. But absorption is strong just above that gap, so the transition across the least direct gap doesn't describe the edge.", "The polarisations' onsets lie close together: their spread, from where one reaches 1 per μm to where all do, is 0.02 eV.", "Up to 9 eV, the mean ε₂, smoothed by 0.1 eV, has peaks of 2.8 at 1.9 eV, 2.4 at 7.0 eV and 3.3 at 7.8 eV.", "Light of 589 nm lies above the direct gap, so the index there is the real part of a complex one, which we haven't tested and which can change fast with the wavelength. The mean index doesn't rise from 656 nm to 486, where it is 1.89 and 1.59, so it has no Abbe number.", "Sunlight (AM1.5G) offers 29.6 mA/cm² above the band gap of 1.48 eV, of which a film 500 nm thick on a mirror, with no reflection at its front, absorbs 26.7 by direct transitions. With only the radiative loss of a perfect absorber with that gap, a film's efficiency would be 29.1%. That is as uncertain as the absorption near the edge.", "The shift exceeds the gap that it corrects, so the strength of the absorption near the edge is uncertain. Where that absorption is strong, the index is uncertain too, even at long wavelengths. In a magnet one shift for all transitions is crude, and those within an ion's own shell, which colour many such crystals, are missing. Its magnetic order, with its orbitals, has less symmetry than the given structure, and so adds to any difference between polarisations. Domains, or warmth, would average that part out. r²SCAN+rVV10 misplaces the f levels of Eu, so the transitions from or to them are unreliable.", "The order of its spins splits polarisations that the given structure makes alike, so the spread of the onsets is unsure, and the birefringence may owe something to that order.", "The remaining notes are on the crystal's structure and ground state.", "Its Eu has a moment of about 6 μB, which marks it as trivalent, or nearly so. The real trivalent ion has no moment in its ground state, since its orbital moment, which is left out here, cancels its spin. r²SCAN+rVV10 also puts its one empty majority-spin 4f level at or just above the Fermi level, which closes any real gap or makes it far too narrow.", "The magnetic order is undecided, since the lowest states are too close to rank with confidence. The spins lie 7.2 Å or more apart and hardly couple, so they would be paramagnetic at all but the lowest temperatures.", "A distortion to a lower symmetry strains the crystal by up to 1.5% and shifts atoms by up to 0.05 Å, which is averaged out in the structure that is given."]}, "run_times": {"this_property": ["HSE06 single point with band energies (10 atoms, 3×3×3 k-mesh, bands at 9 k-points, spin-polarised): 29 s on 16 vCPUs (AMD EPYC).", "r²SCAN+rVV10 single point with independent-particle optics (10 atoms, 150 k-points, 112 bands, k·p interpolation between the k-points, spin-polarised): 2.0 min on 16 vCPUs (Intel Xeon).", "r²SCAN+rVV10 single point with independent-particle optics (10 atoms, 150 k-points, 1 k-point for the optics, 26 empty bands, spin-polarised): 80 s on 16 vCPUs (AMD EPYC).", "Together these used 61 vCPU-minutes."]}}